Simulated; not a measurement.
{"formula": "CrV2Te6", "space_group": "C2/m", "property": "magnetocrystalline anisotropy and orbital moments", "method": {"name": "r²SCAN with spin–orbit coupling, in the projected form, by second variation, summed by tetrahedra, without the spins' canting", "program": "dft", "known_error": "On 20 ferromagnetic metals in our tests, given their measured structures and orders, it had the measured easy direction for 16 and the anisotropy constant within a factor of two for 10, but another order can reverse its sign. r²SCAN has no unique form for spins that can tilt. On 60 random magnets with small cells, in the DFT code but with smearing, older PAW data and coarser k-meshes, the spin–orbit part in its multicollinear form, which we trust less, differed from the projected form's by a median of 21%, and had the other sign for 6."}, "notes": ["The anisotropy is for 0 K, and includes the dipolar energy. We haven't tested the orbital moments against measurements.", "An element's sites are numbered as they come in the structure.", "The remaining notes are on the crystal's structure and ground state.", "r²SCAN+rVV10 can give a metal moments that are too large, or that the real one lacks, and can choose the wrong order."], "caution": "Some of these results are doubtful; see the notes after them.", "structure": {"cell": {"a": 17.165, "b": 3.655, "c": 7.945, "beta": 107.15}, "sites": [["Cr", "2a", 0, 0, 0], ["V", "4i", 0.3238, 0, 0.6469], ["Te", "4i", 0.1649, 0, 0.0931], ["Te", "4i", 0.1626, 0, 0.5935], ["Te", "4i", 0.4928, 0, 0.7481]], "relaxed_in": "r²SCAN+rVV10", "starting_structure": "a calculated one from the Alexandria database"}, "values": {"anisotropy_constant_MJ_per_m3": 0.26, "anisotropy_energy_meV_per_magnetic_atom": 0.13, "easy_axis": "[0.55 0 1]", "hard_axis": "[1 0 −3]", "direction_is_clear_of_the_k_point_error": false, "spin_magnetisation_T": 0.26, "orbital_moments_μB": {"spins along [0.55 0 1]": {"Cr": 0.016, "V": -0.022, "Te1": 0.012, "Te2": 0.011, "Te3": 0.008}, "spins along b": {"Cr": 0.025, "V": -0.007, "Te1": 0.01, "Te2": 0.01, "Te3": 0.007}}}, "ground_state": {"method": "r²SCAN+rVV10", "program": "dft", "energy_above_hull_meV_per_atom": 79, "magnetic_order": "ferromagnetic", "kind_of_order_is_decided_in_this_method": false}, "notes_on_the_results": {"notes": ["Spin–orbit coupling is added to the collinear state by second variation. In r²SCAN the spin moments within atomic spheres are Cr 2.97, V 1.54, Te1 −0.16, Te2 −0.14, Te3 −0.15 μB. The magnetic atoms are taken to be those of Cr and V.", "The easiest direction comes out as [0.55 0 1]. Spins along b cost 0.129 meV per magnetic atom more, and along [1 0 −3], the hardest, 0.688. The barrier between the first two is K = 0.260 MJ/m³, to within about 0.149 from the k-points and how they are summed. K is too near its error, so which direction is easier isn't settled.", "In meV per magnetic atom, the energy along b less that along [0.55 0 1] is made of +0.109 from spin–orbit coupling in second variation with smearing, +0.023 from removing the smearing and −0.004 from the dipolar fields between the atoms (without a sample's shape). Half the change in each element's spin–orbit energy is Cr −0.005, V +0.053, Te +0.092. That splits what two elements cause together equally between them, and would add up to the first part if second order were exact.", "Orbital moments are means over a site's atoms, projected on orthogonalised (Löwdin) atomic orbitals, in second variation, and positive where parallel to the atom's spin.", "The anisotropy field 2|K|/M would be 2.55 T and the hardness 2.23, but no field, magnetic hardness or energy product is given as a value, since K's sign isn't settled.", "The dipolar part is summed over the spin density of the run without spin–orbit coupling. It leaves out each atom's field on itself, taking an atom to be all the points that lie nearest to it. With touching spheres as the atoms, it would be −0.003 meV per magnetic atom, in place of −0.004.", "In its projected form, r²SCAN sees the spin density only along the direction that is being tested, so a tilt of the spins away from that direction has no exchange field. Symmetry lets the spins cant when they lie along some of these directions. The projected form leaves out the energy of that canting, which can exceed the whole anisotropy, and reverse its sign.", "The finest k-mesh has 5,400 points. The directions' energies are summed on it by tetrahedra, which have no smearing but converge more slowly with the k-mesh. The density, the spin and orbital moments and the elements' shares have a Gaussian smearing of 0.1 eV. The PAW data and the cutoff, of 528 eV, are the defaults of the DFT code.", "The remaining notes are on the crystal's structure and ground state.", "Another structure of this formula, one from OQMD in space group C2/m too but with its atoms arranged differently, lies 12 meV per atom below the crystal.", "The magnetic order is undecided, since the lowest states are too close to rank with confidence."]}, "run_times": {"this_property": ["r²SCAN single point (9 atoms, 200 k-points, spin-polarised): 36 s on 8 vCPUs (Intel Xeon).", "NumPy and SciPy, dipolar sum over the spin density: 6 s on 8 vCPUs (Intel Xeon).", "r²SCAN single point with force-theorem magnetic anisotropy, continued from the converged state, 2 runs (9 atoms, 200 k-points, spin-polarised): 7.1 min (1,600-point k-mesh for the non-self-consistent bands) and 12 min (5,400-point k-mesh for the non-self-consistent bands) on 8 vCPUs (Intel Xeon).", "Together these used 2.7 vCPU-hours."]}}